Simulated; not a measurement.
{"formula": "PbCuAsS3", "space_group": "Pmn2_1", "property": "the band gap in LAK, TASK, mTASK or HLE17, semilocal stand-ins for a hybrid", "method": {"name": "a meta-GGA made for gaps, starting from the crystal as relaxed in r²SCAN", "program": "VASP 6.6.1", "settings": {"functional": "mTASK"}, "run_in": "mTASK", "in_general": "Each meta-GGA is self-consistent on the ground state's structure and magnetic order, without spin–orbit coupling. In our tests against measured gaps, mean errors for s–p semiconductors and wide-gap insulators were: TASK +0.1 and −0.5 eV, mTASK +0.4 and +0.5, LAK −0.2 and −2.4, HLE17 −0.3 and −1.7, and r²SCAN −0.6 and −2.5. All were low for oxides with empty d shells, and TASK averaged −0.7 in oxides and fluorides. VASP gives the levels, and our own scripts find the band edges. Any check in GPAW calls Libxc through a wrapper of our own for LAK and HLE17, and makes some of its PAW files afresh.", "caveats": ["With Tl, Pb or Bi, mTASK's gaps lay 1.0 eV over the measured ones on average in our six tests, partly for want of spin–orbit coupling."]}, "notes": ["With Tl, Pb or Bi, mTASK's gaps lay 1.0 eV over the measured ones on average in our six tests, partly for want of spin–orbit coupling."], "values": {"band_gap_in_mTASK_in_eV": 1.78, "excess_of_the_least_direct_gap_over_the_band_gap_in_mTASK_in_eV": 0.03}, "structure": {"cell": {"a": 7.615, "b": 8.148, "c": 8.954}, "sites": [["Pb", "2a", 0, 0.0485, 0], ["Pb", "2a", 0, 0.419, 0.308], ["Cu", "4b", 0.239, 0.226, 0.7304], ["As", "2a", 0, -0.0002, 0.4667], ["As", "2a", 0, 0.5671, 0.8814], ["S", "2a", 0, 0.2472, 0.5828], ["S", "2a", 0, 0.7177, 0.1], ["S", "4b", 0.2249, 0.0467, 0.3039], ["S", "4b", 0.2279, 0.3953, 0.9373]], "relaxed_in": "r²SCAN", "starting_structure": "a measured one from the Crystallography Open Database"}, "notes_on_the_results": {"notes": ["Band gap in mTASK, by VASP, on the structure that r²SCAN gave: 1.78 eV, indirect, from Γ to a point near k = (0, 0.2, 0). At their nearest, the two edges' k-points lie 0.16 Å⁻¹ apart. The least direct gap is 1.82 eV, at a point near k = (0, 0.17, 0). Here k is in the reciprocal axes of the conventional cell.", "Band gap in r²SCAN itself, by our DFT code in the ground state: 1.05 eV, indirect, from Γ to a point near k = (0, 0.18, 0)."]}, "run_times": {"this_calculation": ["VASP, mTASK ground state and band-edge search (24 atoms, 3×3×3 k-mesh): 33 min on 16 vCPUs (Intel Xeon)."]}}